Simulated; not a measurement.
{"formula": "Ni2PdPt3", "space_group": "P4/mmm", "property": "band gap", "method": {"name": "HSE06, without phonons or spin–orbit coupling", "program": "dft", "known_error": "In our tests HSE06 closed several narrow gaps, of up to 0.3 eV, and an optical one of 0.75 eV. A zero can also be false where the real crystal has a lower symmetry."}, "notes": ["The remaining notes are on the crystal's structure and ground state.", "r²SCAN can give a metal moments that are too large, or that the real one lacks, and can choose the wrong order."], "values": {"band_gap_eV": 0.0}, "structure": {"cell": {"a": 2.734, "c": 11.075}, "sites": [["Ni", "2g", 0, 0, 0.3395], ["Pd", "1a", 0, 0, 0], ["Pt", "1d", 0.5, 0.5, 0.5], ["Pt", "2h", 0.5, 0.5, 0.184]], "relaxed_in": "r²SCAN", "starting_structure": "a calculated one from the Alexandria database"}, "ground_state": {"method": "r²SCAN", "program": "dft", "energy_above_hull_meV_per_atom": 4, "band_gap_eV": 0.0, "band_gap_with_spin_orbit_eV": 0.0, "magnetic_order": "ferromagnetic"}, "notes_on_the_results": {"notes": ["Neither spin has a gap at the Fermi level in HSE06."]}, "run_times": {"this_property": ["HSE06 single point with band energies (6 atoms, 200 k-points, bands at 8 k-points, spin-polarised): 3.4 min on 16 vCPUs (AMD EPYC).", "HSE06 single point (6 atoms, 200 k-points, spin-polarised): 62 s on 16 vCPUs (AMD EPYC).", "Together these used 71 vCPU-minutes."]}}